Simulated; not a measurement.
{"formula": "Li2BaSiS4", "space_group": "I-42m", "property": "electric field gradients and quadrupole couplings", "method": {"name": "r²SCAN", "program": "dft", "known_error": "In our tests on 74 crystals, 83 quadrupole couplings of various elements lay typically 10% from the measured ones, and within 25% four times in five, though small ones can be far off."}, "notes": ["The gradients are for atoms at rest. Vzz is the tensor's principal value of largest size. A coupling is the size of eQVzz/h, for the isotope's tabulated quadrupole moment Q (Stone, IAEA, INDC(NDS)-0833, 2021).", "The remaining notes are on the crystal's structure and ground state.", "The gap in r²SCAN is typically 20 to 30% too narrow, by our tests."], "values": {"sites": {"Li": {"Vzz_1e21_V_per_m2": 0.174, "asymmetry": 0.0, "Vzz_axis": "along c", "isotope": "7Li", "quadrupole_coupling_size_MHz": 0.168, "highest_NQR_line_MHz": 0.084}, "Ba": {"Vzz_1e21_V_per_m2": -2.37, "asymmetry": 0.0, "isotope": "137Ba", "quadrupole_coupling_size_MHz": 13.5, "highest_NQR_line_MHz": 6.77}, "Si": {"Vzz_1e21_V_per_m2": 0.028, "asymmetry": 0.0}, "S": {"Vzz_1e21_V_per_m2": 10.4, "asymmetry": 0.08, "isotope": "33S", "quadrupole_coupling_size_MHz": 17.5, "highest_NQR_line_MHz": 8.74}}}, "structure": {"cell": {"a": 6.603, "c": 8.078}, "sites": [["Li", "4d", 0, 0.5, 0.25], ["Ba", "2a", 0, 0, 0], ["Si", "2b", 0, 0, 0.5], ["S", "8i", 0.1863, 0.1863, 0.3471]], "relaxed_in": "r²SCAN", "starting_structure": "a calculated one, made by putting other elements into a structure from the Materials Project or the Crystallography Open Database and relaxing it with the learned potential PET-OMat"}, "ground_state": {"method": "r²SCAN", "program": "dft", "energy_above_hull_meV_per_atom": 0, "magnetic_order": "none"}, "run_times": {"this_property": ["r²SCAN single point with electric field gradients (8 atoms, 6×6×6 k-mesh): 9 s on 4 vCPUs (Intel Xeon)."]}}